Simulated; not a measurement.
{"formula": "LiGe2VO6", "space_group": "P2_1/c", "property": "magnetic ground state among collinear orders", "method": {"name": "r²SCAN+U (U = 1 eV on V)", "program": "dft", "known_error": "On oxides and halides with a U in our tests, it told rightly whether a magnet has a net moment or is an antiferromagnet in 158 of 184, missed measured ordered moments by 0.3 μB on average, and gave an order to 10 of 11 that really have none. Its competing phases and elements may have used any of our builds. Put on one zero, their energies agreed within 0.13 meV per atom in nine of ten, but about one magnetic run in fifty ended in another state."}, "notes": ["The moments are spins alone, and a site's is that within a sphere whose radius is about 0.4 of its atom's shortest bond.", "In our tests on oxides, the gap in r²SCAN with a U missed measured ones by 0.5 eV on average, and was about as often too wide as too narrow."], "caution": "Some of these results are doubtful; see the notes after them.", "values": {"magnetic_order": "antiferromagnetic", "kind_of_order_is_decided_in_this_method": true, "net_moment_μB_per_formula_unit": 0.0, "site_moments_μB": {"V": [1.5, -1.5]}, "list_of_orders": [{"order": "the ground state's order (spins opposed in all of the V–V pairs at 3.17 Å, all at 5.49 Å and all at 5.62 Å)", "energy_meV_per_magnetic_atom": -6.5}, {"order": "spins opposed in all of the V–V pairs at 3.17 Å, none at 5.49 Å and all at 5.62 Å", "energy_meV_per_magnetic_atom": -6.0}, {"order": "spins opposed in all of the V–V pairs at 3.17 Å, all at 5.49 Å and none at 5.62 Å", "energy_meV_per_magnetic_atom": -5.7}, {"order": "spins opposed in all of the V–V pairs at 3.17 Å, none at 5.49 Å and none at 5.62 Å", "energy_meV_per_magnetic_atom": -5.3}, {"order": "parallel spins", "energy_meV_per_magnetic_atom": 0}]}, "structure": {"cell": {"a": 9.865, "b": 8.745, "c": 5.391, "beta": 108.09}, "sites": [["Li", "4e", 0.2446, 0.0103, 0.2857], ["Ge", "4e", 0.0534, 0.1594, 0.7339], ["Ge", "4e", 0.4537, 0.1569, 0.7129], ["V", "4e", 0.2482, 0.6572, 0.2899], ["O", "4e", 0.1114, 0.1873, 0.4575], ["O", "4e", 0.1348, 0.503, 0.3938], ["O", "4e", 0.1343, 0.6671, 0.8867], ["O", "4e", 0.3596, 0.6651, 0.6847], ["O", "4e", 0.3799, 0.5212, 0.2061], ["O", "4e", 0.3831, 0.2083, 0.3808]], "relaxed_in": "r²SCAN+U (U = 1 eV on V)", "starting_structure": "a measured one from the Crystallography Open Database"}, "measured": ["The measured magnetic order is antiferromagnetic, down to 1.7 K, by nuclear magnetic resonance, on a polycrystal and single crystals (Vonlanthen et al., arXiv:cond-mat/0112203, 2001).", "The measured ordered moment of its V atoms is about 1.14 μB, by neutron diffraction (quoted by Vonlanthen et al., arXiv:cond-mat/0112203, 2001).", "A real order can be non-collinear, or repeat over a longer distance than any of the few arrangements that are calculated.", "An ordered moment that is measured by neutrons includes the orbital part, and in an antiferromagnet is lowered by zero-point fluctuations of the spins, while a calculated one is the spin within a sphere."], "ground_state": {"method": "r²SCAN+U", "program": "dft", "energy_above_hull_meV_per_atom": 0}, "notes_on_the_results": {"notes": ["By their coarse meshes of k-points, the list's energies can be several meV off.", "Spins are opposed in all of the V–V pairs at 3.15 Å. The spins form alternating (001) layers, 2.6 Å apart.", "This is the lowest state found from 14 collinear starts. The list's distances and energies, per V, are from rougher runs with fewer k-points, on the structure relaxed from parallel spins. With the two compared states relaxed and with the full k-points, this state lies 8.9 meV per V below parallel spins. The list leaves out further states, from −3.5 up.", "The electrons with a U may settle in several states, and this is the lowest that a search found in this cell."]}}